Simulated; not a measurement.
{"formula": "NdMg2Ag", "space_group": "Fm-3m", "property": "Bader charges", "method": {"name": "r²SCAN, with Bader's analysis of the density", "program": "our DFT code", "known_error": "In our tests on ten compounds of lanthanides with 4f in the core, our DFT code's charge on the lanthanide was 0.03 to 0.08 e higher than VASP's, and no other element's differed by more."}, "notes": ["A Bader charge is not an oxidation state: in a salt it's usually smaller, and in an alloy it also counts how the atoms share the space.", "Our own script averages the atoms' charges, and gives any maximum of the density on a bond between two like atoms of a non-metal or metalloid to those atoms.", "Electrons between the atoms, as in an electride, count as an atom's unless the density has a maximum there.", "The remaining notes are on the crystal's structure and ground state.", "A real form can lie above another if it is made at high pressure or temperature. DFT can also misrank two forms, as r²SCAN puts rutile above anatase, and hcp Co above bcc.", "Nd is calculated as trivalent, with its 4f electrons held in the core, so their moment and levels are left out. Its PAW file is pslibrary's, regenerated with an added f projector that was set by agreement with VASP."], "caution": "The crystal's structure or ground state is in some doubt; see the notes after the results.", "structure": {"cell": {"a": 7.133}, "sites": [["Nd", "4a", 0, 0, 0], ["Mg", "8c", 0.25, 0.25, 0.25], ["Ag", "4b", 0.5, 0.5, 0.5]], "relaxed_in": "r²SCAN", "starting_structure": "a calculated one from the Materials Project"}, "values": {"mean_charges_e": {"Nd": 0.66, "Mg": 0.97, "Ag": -2.61}, "mean_basin_volumes_Å3": {"Nd": 26.8, "Mg": 11.5, "Ag": 41.1}}, "ground_state": {"method": "r²SCAN", "program": "our DFT code", "energy_above_hull_meV_per_atom": 123, "magnetic_order_without_4f_moments": "none"}, "notes_on_the_results": {"notes": ["The remaining notes are on the crystal's structure and ground state.", "The crystal lies 123 meV per atom above another structure of this formula, one from Alexandria in space group Cmcm."]}, "run_times": {"this_property": ["Our DFT code, r²SCAN single point with Bader charges (4 atoms, 13×13×13 k-mesh): 10 s on 4 vCPUs (AMD EPYC)."]}}